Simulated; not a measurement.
{"formula": "Cs4KAu5", "space_group": "P4/mmm", "property": "orbital make-up of the electronic states", "method": {"name": "r²SCAN, with Löwdin's projections of the states", "program": "our DFT code", "known_error": "In our tests on 61 crystals, our DFT code and VASP agreed within 0.05 eV on a centre and 1 point on a share nine times in ten, but another choice of orbitals often changes a share by 10 to 60% of itself, and typically moves a centre by 0.1 eV, or by 0.3 for an early metal's d and 0.7 for a metal's p."}, "notes": ["Our DFT code projects the states on free atoms' orbitals, made orthogonal by Löwdin's method, and our own script averages over energy, so counts and shares are approximate.", "A shell's centre is the mean energy of the middle 80% of its filled states, over all its element's atoms, and its marks are the means around their 10% and 90% points. Its count includes its share of the bonds, so a formally empty shell has one too.", "Energies are from the valence-band top, and states are counted down to −12 eV, or −17 for Cs 5p and K 3p. A shell may have gaps between its marks, so its centre is a mean and needn't be a level. Weight in a distant band can pull a mark far out, and the centre too.", "The shares of the highest filled and the lowest empty state are means over any states that are degenerate with them. Those within 0.3 eV can differ, since a flatter band nearby can outweigh that state.", "The empty d shell of Cs isn't projected on, so the other atoms' shares take in part of that weight.", "These states are calculated without spin–orbit coupling, which would split Au 5d and Cs 5p.", "The remaining notes are on the crystal's structure and ground state.", "In an intermetallic compound, boride, carbide or silicide of a transition metal, the gap in r²SCAN can be too wide as well as too narrow."], "caution": "Some of these results are doubtful; see the notes after them.", "structure": {"cell": {"a": 4.226, "c": 20.787}, "sites": [["Cs", "2g", 0, 0, 0.1878], ["Cs", "2g", 0, 0, 0.3961], ["K", "1a", 0, 0, 0], ["Au", "1d", 0.5, 0.5, 0.5], ["Au", "2h", 0.5, 0.5, 0.0744], ["Au", "2h", 0.5, 0.5, 0.2922]], "relaxed_in": "r²SCAN", "starting_structure": "a calculated one from the Alexandria database"}, "values": {"filled_shells": {"Cs 5p": {"electrons_per_atom": 6.0, "centre_eV": -9.12, "lower_mark_eV": -9.5, "upper_mark_eV": -8.8}, "K 3p": {"electrons_per_atom": 6.0, "centre_eV": -14.21, "lower_mark_eV": -14.3, "upper_mark_eV": -14.1}, "Au 5d": {"electrons_per_atom": 9.9, "centre_eV": -2.7, "lower_mark_eV": -3.0, "upper_mark_eV": -2.4}}, "shares_within_0.3_eV_of_the_valence_band_top_percent": {"Au 5d": 1, "the rest": 99}, "shares_within_0.3_eV_of_the_conduction_band_bottom_percent": {"Au 5d": 1, "the rest": 99}, "shares_of_the_highest_filled_state_percent": {"Au 5d": 1, "the rest": 99}, "shares_of_the_lowest_empty_state_percent": {"the rest": 100}}, "ground_state": {"method": "r²SCAN", "program": "our DFT code", "energy_above_hull_meV_per_atom": 12, "magnetic_order": "none"}, "notes_on_the_results": {"notes": ["The highest energy at which Cs 5p holds most of the states is −8.63 eV, and the next band begins 4.75 eV above that. The highest energy at which K 3p holds most of the states is −14.08 eV, and the next band begins 4.40 eV above that.", "The rest of the states lies in shells that aren't named, such as most elements' outer s, or in no orbital, as between the atoms. At the valence-band top and conduction-band bottom it is so large that the named shells are a poor description. Most metals' empty p shells aren't projected on, so their neighbours' counts and shares take in part of that weight."]}, "run_times": {"this_property": ["Our DFT code, r²SCAN single point with density of states (10 atoms, 147 k-points, 507-point k-mesh for the density of states): 17 s on 16 vCPUs (Intel Xeon)."]}}